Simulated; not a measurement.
{"formula": "Cu4Zn5", "space_group": "I4/mmm", "property": "electric field gradients and quadrupole couplings", "method": {"name": "r²SCAN", "program": "dft", "known_error": "In our tests on 74 crystals, 83 quadrupole couplings of various elements lay typically 10% from the measured ones, and within 25% four times in five, though small ones can be far off."}, "notes": ["The gradients are for atoms at rest. Vzz is the tensor's principal value of largest size. A coupling is the size of eQVzz/h, for the isotope's tabulated quadrupole moment Q (Stone, IAEA, INDC(NDS)-0833, 2021). A site's number counts its element's sites in the structure's order."], "caution": "Some of these results are doubtful; see the notes after them.", "structure": {"cell": {"a": 7.727, "c": 3.808}, "sites": [["Cu", "8i", 0.3356, 0, 0], ["Zn", "2a", 0, 0, 0], ["Zn", "8h", 0.3305, 0.3305, 0]], "relaxed_in": "r²SCAN", "starting_structure": "a calculated one from the Alexandria database"}, "values": {"sites": {"Cu": {"Vzz_1e21_V_per_m2": 0.85, "asymmetry": 0.85, "Vzz_axis": "at right angles to c (towards a neighbouring Zn)", "isotope": "63Cu", "quadrupole_coupling_size_MHz": 4.53, "highest_NQR_line_MHz": 2.53}, "Zn1": {"Vzz_1e21_V_per_m2": 0.83, "asymmetry": 0.0, "isotope": "67Zn", "quadrupole_coupling_size_MHz": 2.44, "highest_NQR_line_MHz": 0.733}, "Zn2": {"Vzz_1e21_V_per_m2": 1.11, "asymmetry": 0.49, "isotope": "67Zn", "quadrupole_coupling_size_MHz": 3.26, "highest_NQR_line_MHz": 0.938}}}, "ground_state": {"method": "r²SCAN", "program": "dft", "energy_above_hull_meV_per_atom": 48, "magnetic_order": "none"}, "notes_on_the_results": {"notes": ["At Cu, a coarser mesh of k-points changes the gradient by 6%.", "By Löwdin's projections, Cu's d orbitals hold 9.82 electrons, and dxy + dx²−y² − (dxz + dyz)/2 − dz² is +0.01, with z along the axis of Vzz. These counts move charge from anions to cations, so they compare only between sites with like neighbours, and to about 0.03 electron. A positive imbalance makes Vzz more positive, but uneven p orbitals, which aren't counted, often outweigh it.", "At Zn1 and Zn2, a coarser mesh of k-points may change the gradient by up to a quarter, or by 0.04 × 10²¹ V/m² where it is small.", "Where the asymmetry is near 1, Vzz's sign and axis say little.", "The remaining notes are on the crystal's structure and ground state.", "Another structure of this formula, one from Alexandria in space group I4/mmm too but with its atoms arranged differently, lies 12 meV per atom below the crystal."]}, "run_times": {"this_property": ["r²SCAN single point with electric field gradients, 2 runs (9 atoms): 10 s (2,187 k-points) and 27 s (3,993 k-points) on 16 vCPUs (Intel Xeon).", "r²SCAN single point (9 atoms, 1,029 k-points): 35 s on 4 vCPUs (Intel Xeon).", "Together these used 12 vCPU-minutes."]}}